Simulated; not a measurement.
{"series": "On LaF₃(0001), BL₃ hands one L to one La atom, and leaves with one of the surface's halogen atoms", "what_changes": "the ligand L", "about": "These values are gathered from the members' own records, and the series may have further members that aren't given here. A pair of members is compared in the methods that have both. The methods disagree on it if two put it in opposite orders, each by more than any stated margin, and it's otherwise too close to tell if one is within that margin. Signs are counted likewise. A percentage is null where the mean size is within the margin. Agreement between methods doesn't show that they're right.", "quantities": [{"quantity": "the barrier from the lowest earlier minimum on the surface to the saddle, in eV", "methods_and_checks": ["A model of a step in thermal atomic layer etching. Materials and reagents are varied systematically, so this pair needn't be a known or workable etch. A star marks what is bound to the surface. Each gas is the one written molecule, though some would condense or form dimers, as those of Al and Ga do strongly. Plane-wave PAW DFT on slabs in the DFT code, with no zero-point terms. A learned potential proposed the structures, r²SCAN+rVV10 converged them, and any other method is a single point on those. This sort missed our check against the temperatures at which chlorosilanes begin to exchange Cl for F on fluoride powders, which tests only an order. Over 14 cases, the path's highest point over the free reagent in r²SCAN+rVV10 put 16 of 22 like pairs (73%) in the measured order, where the mark was 75% and chance gives 50%. No other reagent or sort of surface was tested. Si(CH₃)₄, which doesn't react, lay above SiCl₄ on 5 of the 5 fluorides that have both values, where the mark was 5 of 6. No single step's measured barrier was found. RPBE has no dispersion term, so can put a state that dispersion binds, as it does a large adsorbed molecule, far too high. The methods' agreement is therefore also counted without it. A search with twice the effort and another seed led DFT to a highest saddle or a product over 0.1 eV lower in 8 of 28 repeated cases (by up to 1.19 eV), and to another sort of outcome in 3. On bare oxides alone, it found a lower one in 4 of 7. "], "members": [{"member": "Br", "note": "F* + BBr₃ → Br* + BFBr₂. B goes to a bridging F that isn't bonded to that La atom. The B–F bond forms before the path's start. A rough scan in DFT found no higher saddle on the way into that adduct. In r²SCAN+rVV10 another proposed path, which wasn't followed, has a saddle 0.2 eV lower. Its own record lists a doubt.", "r²SCAN+rVV10": 0.66, "HSE06-D3(BJ)": 0.63, "rev-vdW-DF2": 0.6, "RPBE": 0.32, "ωB97M-V": 0.71}, {"member": "CH₃", "note": "F* + B(CH₃)₃ → CH₃* + BF(CH₃)₂. B goes to a bridging F of the same La atom. The B–F bond is already made at the path's start, so its saddle is only a later part's, and an earlier one may lie higher. In r²SCAN+rVV10 this path's own products lie 0.2 eV above the saddle. No path was converged up to one of its minima, so a higher saddle may lie there. Its own record lists a doubt. It counts from the gas bound at another site.", "r²SCAN+rVV10": 1.98, "HSE06-D3(BJ)": 1.97, "rev-vdW-DF2": 1.93, "RPBE": 1.76, "ωB97M-V": 2.01}, {"member": "Cl", "note": "F* + BCl₃ → Cl* + BFCl₂. B goes to a bridging F of the same La atom. The B–F bond forms before the path's start. Any barrier on the way into that adduct is unknown. In r²SCAN+rVV10 this path's own products lie 0.2 eV above the saddle.", "r²SCAN+rVV10": 0.39, "HSE06-D3(BJ)": 0.43, "rev-vdW-DF2": 0.4, "RPBE": 0.34, "ωB97M-V": 0.45}, {"member": "NMe₂", "note": "F* + B(NMe₂)₃ → NMe₂* + BF(NMe₂)₂. NMe₂ is dimethylamide. B goes to a bridging F of the same La atom. In r²SCAN+rVV10 this path's own products lie 0.3 eV above the saddle. No path was converged up to one of its minima, so a higher saddle may lie there. In r²SCAN+rVV10 another proposed path, which wasn't followed, has a saddle 1.0 eV lower. Its own record lists a doubt.", "r²SCAN+rVV10": 1.73, "HSE06-D3(BJ)": 1.82, "rev-vdW-DF2": 1.72, "RPBE": 2.05, "ωB97M-V": 1.76}, {"member": "OCH₃", "note": "F* + B(OCH₃)₃ → OCH₃* + BF(OCH₃)₂. B goes to a bridging F that isn't bonded to that La atom. The B–F bond is already made at the path's start, so its saddle is only a later part's, and an earlier one may lie higher. In r²SCAN+rVV10 this path's own products lie 0.4 eV above the saddle. In r²SCAN+rVV10 another proposed path, which wasn't followed, has a saddle 0.9 eV lower. Its own record lists a doubt.", "r²SCAN+rVV10": 1.2, "HSE06-D3(BJ)": 1.25, "rev-vdW-DF2": 1.12, "RPBE": 1.08, "ωB97M-V": 1.21}], "agreement": {"margin": 0.03, "all methods but RPBE": {"on_each_member's_sign": {"agree": 5, "disagree": 0}, "on_each_pair's_order": {"agree": 10, "disagree": 0}}, "all methods": {"on_each_member's_sign": {"agree": 5, "disagree": 0}, "on_each_pair's_order": {"agree": 8, "disagree": 1, "too_close_to_tell": 1}}, "HSE06-D3(BJ) against r²SCAN+rVV10": {"on_each_member's_sign": {"agree": 5, "disagree": 0}, "on_each_pair's_order": {"agree": 10, "disagree": 0}, "mean_difference": 0.028, "mean_absolute_difference_as_percent_of_the_mean_size": 3.7, "mean_absolute_difference_in_changes_between_members_as_percent_of_their_mean_size": 7.1}, "rev-vdW-DF2 against r²SCAN+rVV10": {"on_each_member's_sign": {"agree": 5, "disagree": 0}, "on_each_pair's_order": {"agree": 10, "disagree": 0}, "mean_difference": -0.038, "mean_absolute_difference_as_percent_of_the_mean_size": 3.5, "mean_absolute_difference_in_changes_between_members_as_percent_of_their_mean_size": 5.4}, "ωB97M-V against r²SCAN+rVV10": {"on_each_member's_sign": {"agree": 5, "disagree": 0}, "on_each_pair's_order": {"agree": 10, "disagree": 0}, "mean_difference": 0.036, "mean_absolute_difference_as_percent_of_the_mean_size": 3.0, "mean_absolute_difference_in_changes_between_members_as_percent_of_their_mean_size": 2.8}, "RPBE against r²SCAN+rVV10": {"on_each_member's_sign": {"agree": 5, "disagree": 0}, "on_each_pair's_order": {"agree": 8, "disagree": 1, "too_close_to_tell": 1}, "mean_difference": -0.082, "mean_absolute_difference_as_percent_of_the_mean_size": 17.6, "mean_absolute_difference_in_changes_between_members_as_percent_of_their_mean_size": 35.1}}}, {"quantity": "the largest rise on the whole way from the reactants to the products, any desorption included, in eV", "methods_and_checks": ["A model of a step in thermal atomic layer etching. Materials and reagents are varied systematically, so this pair needn't be a known or workable etch. A star marks what is bound to the surface. Each gas is the one written molecule, though some would condense or form dimers, as those of Al and Ga do strongly. Plane-wave PAW DFT on slabs in the DFT code, with no zero-point terms. A learned potential proposed the structures, r²SCAN+rVV10 converged them, and any other method is a single point on those. This sort missed our check against the temperatures at which chlorosilanes begin to exchange Cl for F on fluoride powders, which tests only an order. Over 14 cases, the path's highest point over the free reagent in r²SCAN+rVV10 put 16 of 22 like pairs (73%) in the measured order, where the mark was 75% and chance gives 50%. No other reagent or sort of surface was tested. Si(CH₃)₄, which doesn't react, lay above SiCl₄ on 5 of the 5 fluorides that have both values, where the mark was 5 of 6. No single step's measured barrier was found. RPBE has no dispersion term, so can put a state that dispersion binds, as it does a large adsorbed molecule, far too high. The methods' agreement is therefore also counted without it. A search with twice the effort and another seed led DFT to a highest saddle or a product over 0.1 eV lower in 8 of 28 repeated cases (by up to 1.19 eV), and to another sort of outcome in 3. On bare oxides alone, it found a lower one in 4 of 7. "], "members": [{"member": "Br", "note": "F* + BBr₃ → Br* + BFBr₂. B goes to a bridging F that isn't bonded to that La atom. The B–F bond forms before the path's start. A rough scan in DFT found no higher saddle on the way into that adduct. In r²SCAN+rVV10 another proposed path, which wasn't followed, has a saddle 0.2 eV lower. In r²SCAN+rVV10 it is the leaving molecule's desorption (with any later settling of the surface), after the exchange, from the most strongly bound state that a separate search found, into which no path was calculated. Along the path alone it's 1.28 eV. Its own record lists a doubt.", "r²SCAN+rVV10": 1.46, "HSE06-D3(BJ)": 1.54, "rev-vdW-DF2": 1.16, "RPBE": 0.32, "ωB97M-V": 1.49}, {"member": "CH₃", "note": "F* + B(CH₃)₃ → CH₃* + BF(CH₃)₂. B goes to a bridging F of the same La atom. The B–F bond is already made at the path's start, so its saddle is only a later part's, and an earlier one may lie higher. In r²SCAN+rVV10 this path's own products lie 0.2 eV above the saddle. No path was converged up to one of its minima, so a higher saddle may lie there. Its own record lists a doubt. It counts from the gas bound at another site.", "r²SCAN+rVV10": 2.14, "HSE06-D3(BJ)": 2.11, "rev-vdW-DF2": 1.94, "RPBE": 2.23, "ωB97M-V": 2.16}, {"member": "Cl", "note": "F* + BCl₃ → Cl* + BFCl₂. B goes to a bridging F of the same La atom. The B–F bond forms before the path's start. Any barrier on the way into that adduct is unknown. In r²SCAN+rVV10 this path's own products lie 0.2 eV above the saddle. In r²SCAN+rVV10 it is the leaving molecule's desorption (with any later settling of the surface), after the exchange, from the most strongly bound state that a separate search found, into which no path was calculated. Along the path alone it's 0.56 eV.", "r²SCAN+rVV10": 1.36, "HSE06-D3(BJ)": 1.39, "rev-vdW-DF2": 1.1, "RPBE": 0.34, "ωB97M-V": 1.38}, {"member": "NMe₂", "note": "F* + B(NMe₂)₃ → NMe₂* + BF(NMe₂)₂. NMe₂ is dimethylamide. B goes to a bridging F of the same La atom. In r²SCAN+rVV10 this path's own products lie 0.3 eV above the saddle. No path was converged up to one of its minima, so a higher saddle may lie there. In r²SCAN+rVV10 another proposed path, which wasn't followed, has a saddle 1.0 eV lower. Its own record lists a doubt.", "r²SCAN+rVV10": 2.02, "HSE06-D3(BJ)": 2.07, "rev-vdW-DF2": 1.86, "RPBE": 2.67, "ωB97M-V": 2.07}, {"member": "OCH₃", "note": "F* + B(OCH₃)₃ → OCH₃* + BF(OCH₃)₂. B goes to a bridging F that isn't bonded to that La atom. The B–F bond is already made at the path's start, so its saddle is only a later part's, and an earlier one may lie higher. In r²SCAN+rVV10 this path's own products lie 0.4 eV above the saddle. In r²SCAN+rVV10 another proposed path, which wasn't followed, has a saddle 0.9 eV lower. Its own record lists a doubt.", "r²SCAN+rVV10": 1.64, "HSE06-D3(BJ)": 1.58, "rev-vdW-DF2": 1.35, "RPBE": 1.39, "ωB97M-V": 1.7}], "agreement": {"margin": 0.03, "all methods but RPBE": {"on_each_member's_sign": {"agree": 5, "disagree": 0}, "on_each_pair's_order": {"agree": 10, "disagree": 0}}, "all methods": {"on_each_member's_sign": {"agree": 5, "disagree": 0}, "on_each_pair's_order": {"agree": 8, "disagree": 1, "too_close_to_tell": 1}}, "HSE06-D3(BJ) against r²SCAN+rVV10": {"on_each_member's_sign": {"agree": 5, "disagree": 0}, "on_each_pair's_order": {"agree": 10, "disagree": 0}, "mean_difference": 0.014, "mean_absolute_difference_as_percent_of_the_mean_size": 2.9, "mean_absolute_difference_in_changes_between_members_as_percent_of_their_mean_size": 17.0}, "rev-vdW-DF2 against r²SCAN+rVV10": {"on_each_member's_sign": {"agree": 5, "disagree": 0}, "on_each_pair's_order": {"agree": 10, "disagree": 0}, "mean_difference": -0.242, "mean_absolute_difference_as_percent_of_the_mean_size": 14.0, "mean_absolute_difference_in_changes_between_members_as_percent_of_their_mean_size": 17.5}, "ωB97M-V against r²SCAN+rVV10": {"on_each_member's_sign": {"agree": 5, "disagree": 0}, "on_each_pair's_order": {"agree": 10, "disagree": 0}, "mean_difference": 0.036, "mean_absolute_difference_as_percent_of_the_mean_size": 2.1, "mean_absolute_difference_in_changes_between_members_as_percent_of_their_mean_size": 5.2}, "RPBE against r²SCAN+rVV10": {"on_each_member's_sign": {"agree": 5, "disagree": 0}, "on_each_pair's_order": {"agree": 8, "disagree": 1, "too_close_to_tell": 1}, "mean_difference": -0.334, "mean_absolute_difference_as_percent_of_the_mean_size": 36.5, "mean_absolute_difference_in_changes_between_members_as_percent_of_their_mean_size": 221.2}}}, {"quantity": "the saddle's energy from the gas, in eV", "methods_and_checks": ["A model of a step in thermal atomic layer etching. Materials and reagents are varied systematically, so this pair needn't be a known or workable etch. A star marks what is bound to the surface. Each gas is the one written molecule, though some would condense or form dimers, as those of Al and Ga do strongly. Plane-wave PAW DFT on slabs in the DFT code, with no zero-point terms. A learned potential proposed the structures, r²SCAN+rVV10 converged them, and any other method is a single point on those. This sort missed our check against the temperatures at which chlorosilanes begin to exchange Cl for F on fluoride powders, which tests only an order. Over 14 cases, the path's highest point over the free reagent in r²SCAN+rVV10 put 16 of 22 like pairs (73%) in the measured order, where the mark was 75% and chance gives 50%. No other reagent or sort of surface was tested. Si(CH₃)₄, which doesn't react, lay above SiCl₄ on 5 of the 5 fluorides that have both values, where the mark was 5 of 6. No single step's measured barrier was found. RPBE has no dispersion term, so can put a state that dispersion binds, as it does a large adsorbed molecule, far too high. The methods' agreement is therefore also counted without it. A search with twice the effort and another seed led DFT to a highest saddle or a product over 0.1 eV lower in 8 of 28 repeated cases (by up to 1.19 eV), and to another sort of outcome in 3. On bare oxides alone, it found a lower one in 4 of 7. "], "members": [{"member": "Br", "note": "F* + BBr₃ → Br* + BFBr₂. B goes to a bridging F that isn't bonded to that La atom. The B–F bond forms before the path's start. A rough scan in DFT found no higher saddle on the way into that adduct. In r²SCAN+rVV10 another proposed path, which wasn't followed, has a saddle 0.2 eV lower. Its own record lists a doubt.", "r²SCAN+rVV10": -0.79, "HSE06-D3(BJ)": -0.99, "rev-vdW-DF2": -0.57, "RPBE": 0.24, "ωB97M-V": -0.85}, {"member": "CH₃", "note": "F* + B(CH₃)₃ → CH₃* + BF(CH₃)₂. B goes to a bridging F of the same La atom. The B–F bond is already made at the path's start, so its saddle is only a later part's, and an earlier one may lie higher. In r²SCAN+rVV10 this path's own products lie 0.2 eV above the saddle. No path was converged up to one of its minima, so a higher saddle may lie there. Its own record lists a doubt.", "r²SCAN+rVV10": 1.25, "HSE06-D3(BJ)": 1.21, "rev-vdW-DF2": 1.38, "RPBE": 2.23, "ωB97M-V": 1.24}, {"member": "Cl", "note": "F* + BCl₃ → Cl* + BFCl₂. B goes to a bridging F of the same La atom. The B–F bond forms before the path's start. Any barrier on the way into that adduct is unknown. In r²SCAN+rVV10 this path's own products lie 0.2 eV above the saddle.", "r²SCAN+rVV10": -0.93, "HSE06-D3(BJ)": -0.99, "rev-vdW-DF2": -0.66, "RPBE": 0.23, "ωB97M-V": -0.96}, {"member": "NMe₂", "note": "F* + B(NMe₂)₃ → NMe₂* + BF(NMe₂)₂. NMe₂ is dimethylamide. B goes to a bridging F of the same La atom. In r²SCAN+rVV10 this path's own products lie 0.3 eV above the saddle. No path was converged up to one of its minima, so a higher saddle may lie there. In r²SCAN+rVV10 another proposed path, which wasn't followed, has a saddle 1.0 eV lower. Its own record lists a doubt.", "r²SCAN+rVV10": 0.89, "HSE06-D3(BJ)": 0.85, "rev-vdW-DF2": 1.08, "RPBE": 2.67, "ωB97M-V": 0.88}, {"member": "OCH₃", "note": "F* + B(OCH₃)₃ → OCH₃* + BF(OCH₃)₂. B goes to a bridging F that isn't bonded to that La atom. The B–F bond is already made at the path's start, so its saddle is only a later part's, and an earlier one may lie higher. In r²SCAN+rVV10 this path's own products lie 0.4 eV above the saddle. In r²SCAN+rVV10 another proposed path, which wasn't followed, has a saddle 0.9 eV lower. Its own record lists a doubt.", "r²SCAN+rVV10": -0.03, "HSE06-D3(BJ)": 0.03, "rev-vdW-DF2": 0.16, "RPBE": 1.39, "ωB97M-V": -0.07}], "agreement": {"margin": 0.03, "all methods but RPBE": {"on_each_member's_sign": {"agree": 4, "disagree": 1}, "on_each_pair's_order": {"agree": 9, "disagree": 0, "too_close_to_tell": 1}}, "all methods": {"on_each_member's_sign": {"agree": 2, "disagree": 3}, "on_each_pair's_order": {"agree": 8, "disagree": 1, "too_close_to_tell": 1}}, "HSE06-D3(BJ) against r²SCAN+rVV10": {"on_each_member's_sign": {"agree": 4, "disagree": 0, "too_close_to_tell": 1}, "on_each_pair's_order": {"agree": 9, "disagree": 0, "too_close_to_tell": 1}, "mean_difference": -0.056, "mean_absolute_difference_as_percent_of_the_mean_size": 10.3, "mean_absolute_difference_in_changes_between_members_as_percent_of_their_mean_size": 8.9}, "rev-vdW-DF2 against r²SCAN+rVV10": {"on_each_member's_sign": {"agree": 4, "disagree": 0, "too_close_to_tell": 1}, "on_each_pair's_order": {"agree": 10, "disagree": 0}, "mean_difference": 0.2, "mean_absolute_difference_as_percent_of_the_mean_size": 25.7, "mean_absolute_difference_in_changes_between_members_as_percent_of_their_mean_size": 5.1}, "ωB97M-V against r²SCAN+rVV10": {"on_each_member's_sign": {"agree": 4, "disagree": 0, "too_close_to_tell": 1}, "on_each_pair's_order": {"agree": 10, "disagree": 0}, "mean_difference": -0.03, "mean_absolute_difference_as_percent_of_the_mean_size": 3.9, "mean_absolute_difference_in_changes_between_members_as_percent_of_their_mean_size": 2.2}, "RPBE against r²SCAN+rVV10": {"on_each_member's_sign": {"agree": 2, "disagree": 2, "too_close_to_tell": 1}, "on_each_pair's_order": {"agree": 8, "disagree": 1, "too_close_to_tell": 1}, "mean_difference": 1.27, "mean_absolute_difference_as_percent_of_the_mean_size": 163.8, "mean_absolute_difference_in_changes_between_members_as_percent_of_their_mean_size": 32.9}}}, {"quantity": "the adsorption energy, in eV", "methods_and_checks": ["A model of a step in thermal atomic layer etching. Materials and reagents are varied systematically, so this pair needn't be a known or workable etch. A star marks what is bound to the surface. Each gas is the one written molecule, though some would condense or form dimers, as those of Al and Ga do strongly. Plane-wave PAW DFT on slabs in the DFT code, with no zero-point terms. A learned potential proposed the structures, r²SCAN+rVV10 converged them, and any other method is a single point on those. This sort missed our check against the temperatures at which chlorosilanes begin to exchange Cl for F on fluoride powders, which tests only an order. Over 14 cases, the path's highest point over the free reagent in r²SCAN+rVV10 put 16 of 22 like pairs (73%) in the measured order, where the mark was 75% and chance gives 50%. No other reagent or sort of surface was tested. Si(CH₃)₄, which doesn't react, lay above SiCl₄ on 5 of the 5 fluorides that have both values, where the mark was 5 of 6. No single step's measured barrier was found. RPBE has no dispersion term, so can put a state that dispersion binds, as it does a large adsorbed molecule, far too high. The methods' agreement is therefore also counted without it. A search with twice the effort and another seed led DFT to a highest saddle or a product over 0.1 eV lower in 8 of 28 repeated cases (by up to 1.19 eV), and to another sort of outcome in 3. On bare oxides alone, it found a lower one in 4 of 7. "], "members": [{"member": "Br", "note": "F* + BBr₃ → Br* + BFBr₂. The gas is bound as an adduct, by its B to the surface's F. Its own record lists a doubt.", "r²SCAN+rVV10": -1.45, "HSE06-D3(BJ)": -1.62, "rev-vdW-DF2": -1.17, "RPBE": -0.08, "ωB97M-V": -1.56}, {"member": "CH₃", "note": "F* + B(CH₃)₃ → CH₃* + BF(CH₃)₂. The gas is bound as an adduct, by its B to the surface's F. Its own record lists a doubt.", "r²SCAN+rVV10": -0.73, "HSE06-D3(BJ)": -0.76, "rev-vdW-DF2": -0.55, "RPBE": 0.47, "ωB97M-V": -0.77}, {"member": "Cl", "note": "F* + BCl₃ → Cl* + BFCl₂. The gas is bound as an adduct, by its B to the surface's F.", "r²SCAN+rVV10": -1.32, "HSE06-D3(BJ)": -1.42, "rev-vdW-DF2": -1.07, "RPBE": -0.11, "ωB97M-V": -1.4}, {"member": "NMe₂", "note": "F* + B(NMe₂)₃ → NMe₂* + BF(NMe₂)₂. NMe₂ is dimethylamide. Its own record lists a doubt.", "r²SCAN+rVV10": -0.84, "HSE06-D3(BJ)": -0.97, "rev-vdW-DF2": -0.64, "RPBE": 0.61, "ωB97M-V": -0.87}, {"member": "OCH₃", "note": "F* + B(OCH₃)₃ → OCH₃* + BF(OCH₃)₂. The gas is bound as an adduct, by its B to the surface's F. Its own record lists a doubt.", "r²SCAN+rVV10": -1.22, "HSE06-D3(BJ)": -1.23, "rev-vdW-DF2": -0.96, "RPBE": 0.31, "ωB97M-V": -1.28}], "agreement": {"margin": 0.03, "all methods but RPBE": {"on_each_member's_sign": {"agree": 5, "disagree": 0}, "on_each_pair's_order": {"agree": 10, "disagree": 0}}, "all methods": {"on_each_member's_sign": {"agree": 2, "disagree": 3}, "on_each_pair's_order": {"agree": 8, "disagree": 1, "too_close_to_tell": 1}}, "HSE06-D3(BJ) against r²SCAN+rVV10": {"on_each_member's_sign": {"agree": 5, "disagree": 0}, "on_each_pair's_order": {"agree": 10, "disagree": 0}, "mean_difference": -0.088, "mean_absolute_difference_as_percent_of_the_mean_size": 7.9, "mean_absolute_difference_in_changes_between_members_as_percent_of_their_mean_size": 21.9}, "rev-vdW-DF2 against r²SCAN+rVV10": {"on_each_member's_sign": {"agree": 5, "disagree": 0}, "on_each_pair's_order": {"agree": 10, "disagree": 0}, "mean_difference": 0.234, "mean_absolute_difference_as_percent_of_the_mean_size": 21.0, "mean_absolute_difference_in_changes_between_members_as_percent_of_their_mean_size": 13.5}, "ωB97M-V against r²SCAN+rVV10": {"on_each_member's_sign": {"agree": 5, "disagree": 0}, "on_each_pair's_order": {"agree": 10, "disagree": 0}, "mean_difference": -0.064, "mean_absolute_difference_as_percent_of_the_mean_size": 5.8, "mean_absolute_difference_in_changes_between_members_as_percent_of_their_mean_size": 10.4}, "RPBE against r²SCAN+rVV10": {"on_each_member's_sign": {"agree": 2, "disagree": 3}, "on_each_pair's_order": {"agree": 8, "disagree": 1, "too_close_to_tell": 1}, "mean_difference": 1.35, "mean_absolute_difference_as_percent_of_the_mean_size": 121.6, "mean_absolute_difference_in_changes_between_members_as_percent_of_their_mean_size": 46.9}}}, {"quantity": "the reaction energy, in eV", "methods_and_checks": ["A model of a step in thermal atomic layer etching. Materials and reagents are varied systematically, so this pair needn't be a known or workable etch. A star marks what is bound to the surface. Each gas is the one written molecule, though some would condense or form dimers, as those of Al and Ga do strongly. Plane-wave PAW DFT on slabs in the DFT code, with no zero-point terms. A learned potential proposed the structures, r²SCAN+rVV10 converged them, and any other method is a single point on those. This sort missed our check against the temperatures at which chlorosilanes begin to exchange Cl for F on fluoride powders, which tests only an order. Over 14 cases, the path's highest point over the free reagent in r²SCAN+rVV10 put 16 of 22 like pairs (73%) in the measured order, where the mark was 75% and chance gives 50%. No other reagent or sort of surface was tested. Si(CH₃)₄, which doesn't react, lay above SiCl₄ on 5 of the 5 fluorides that have both values, where the mark was 5 of 6. No single step's measured barrier was found. RPBE has no dispersion term, so can put a state that dispersion binds, as it does a large adsorbed molecule, far too high. The methods' agreement is therefore also counted without it. A search with twice the effort and another seed led DFT to a highest saddle or a product over 0.1 eV lower in 8 of 28 repeated cases (by up to 1.19 eV), and to another sort of outcome in 3. On bare oxides alone, it found a lower one in 4 of 7. "], "members": [{"member": "Br", "note": "F* + BBr₃ → Br* + BFBr₂. Its own record lists a doubt.", "r²SCAN+rVV10": -0.92, "HSE06-D3(BJ)": -1.03, "rev-vdW-DF2": -0.79, "RPBE": -0.58, "ωB97M-V": -1.0}, {"member": "CH₃", "note": "F* + B(CH₃)₃ → CH₃* + BF(CH₃)₂. Its own record lists a doubt.", "r²SCAN+rVV10": 1.41, "HSE06-D3(BJ)": 1.35, "rev-vdW-DF2": 1.39, "RPBE": 1.52, "ωB97M-V": 1.39}, {"member": "Cl", "note": "F* + BCl₃ → Cl* + BFCl₂.", "r²SCAN+rVV10": -0.76, "HSE06-D3(BJ)": -0.84, "rev-vdW-DF2": -0.66, "RPBE": -0.48, "ωB97M-V": -0.83}, {"member": "NMe₂", "note": "F* + B(NMe₂)₃ → NMe₂* + BF(NMe₂)₂. NMe₂ is dimethylamide. The surface after is in the lowest form that was found with the ligand on that atom, and not the path's own. Its own record lists a doubt.", "r²SCAN+rVV10": 1.1, "rev-vdW-DF2": 1.12, "RPBE": 1.35, "HSE06-D3(BJ)": 1.01, "ωB97M-V": 1.08}, {"member": "OCH₃", "note": "F* + B(OCH₃)₃ → OCH₃* + BF(OCH₃)₂. Its own record lists a doubt.", "r²SCAN+rVV10": 0.42, "HSE06-D3(BJ)": 0.36, "rev-vdW-DF2": 0.39, "RPBE": 0.53, "ωB97M-V": 0.42}], "agreement": {"margin": 0.03, "all methods but RPBE": {"on_each_member's_sign": {"agree": 5, "disagree": 0}, "on_each_pair's_order": {"agree": 10, "disagree": 0}}, "all methods": {"on_each_member's_sign": {"agree": 5, "disagree": 0}, "on_each_pair's_order": {"agree": 10, "disagree": 0}}, "HSE06-D3(BJ) against r²SCAN+rVV10": {"on_each_member's_sign": {"agree": 5, "disagree": 0}, "on_each_pair's_order": {"agree": 10, "disagree": 0}, "mean_difference": -0.08, "mean_absolute_difference_as_percent_of_the_mean_size": 8.7, "mean_absolute_difference_in_changes_between_members_as_percent_of_their_mean_size": 2.0}, "rev-vdW-DF2 against r²SCAN+rVV10": {"on_each_member's_sign": {"agree": 5, "disagree": 0}, "on_each_pair's_order": {"agree": 10, "disagree": 0}, "mean_difference": 0.04, "mean_absolute_difference_as_percent_of_the_mean_size": 6.5, "mean_absolute_difference_in_changes_between_members_as_percent_of_their_mean_size": 6.7}, "ωB97M-V against r²SCAN+rVV10": {"on_each_member's_sign": {"agree": 5, "disagree": 0}, "on_each_pair's_order": {"agree": 10, "disagree": 0}, "mean_difference": -0.038, "mean_absolute_difference_as_percent_of_the_mean_size": 4.1, "mean_absolute_difference_in_changes_between_members_as_percent_of_their_mean_size": 3.2}, "RPBE against r²SCAN+rVV10": {"on_each_member's_sign": {"agree": 5, "disagree": 0}, "on_each_pair's_order": {"agree": 10, "disagree": 0}, "mean_difference": 0.218, "mean_absolute_difference_as_percent_of_the_mean_size": 23.6, "mean_absolute_difference_in_changes_between_members_as_percent_of_their_mean_size": 9.7}}}]}